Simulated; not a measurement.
{"formula": "FeP2TeO8", "space_group": "P-1", "property": "dielectric response", "method": {"name": "r²SCAN+U (U = 2.5 eV on Fe) finite displacements for the vibrations and the Born charges, by forces and Berry phases, and HSE06 perturbation theory for the electronic permittivity, at 0 K, in its magnetic order", "program": "dft", "known_error": "In our tests of this method on magnetic insulators in which HSE06 gave a value, most of them with a U, the electronic permittivity was typically 5% from the measured one (12 crystals, whose mean errors reached 10%), and the static one typically 7% (15, many measured at room temperature, whose mean errors reached 21%)."}, "notes": ["Perturbation theory here doesn't take r²SCAN with spin, so the electronic permittivity is HSE06's, on the same structure.", "The indices and the reflectance, at normal incidence, hold well below the gap and above the vibrations, and the polarisability is by Clausius and Mossotti's relation. A single permittivity is a mean over directions, and the single index and the reflectance follow from the mean electronic permittivity. The principal indices are listed lowest first, and the birefringence is their spread.", "Tensors have x along a and y in the plane of a and b, and a Born tensor is that of the atom at its site's listed position, with a row for each direction of the field. An element's sites are numbered in the structure's order.", "The listed frequencies are harmonic, at Γ and transverse, with each degenerate set given once. Stability away from Γ wasn't calculated.", "The values leave out spin–orbit coupling.", "The remaining notes are on the crystal's structure and ground state.", "In our tests on oxides, the gap in r²SCAN with a U missed measured ones by 0.5 eV on average, and was about as often too wide as too narrow.", "r²SCAN+U can choose the wrong magnetic order, or give one to a crystal that really has none."], "caution": "The crystal's structure or ground state is in some doubt; see the notes after the results.", "values": {"static_permittivity": 8.61, "electronic_permittivity": 2.97, "ionic_permittivity": 5.64, "refractive_index": 1.72, "principal_refractive_indices": [1.646, 1.746, 1.776], "birefringence": 0.13, "reflectance_below_the_gap": 0.071, "electronic_polarisability_Å3_per_formula_unit": 16.0, "static_permittivity_tensor": [[10.6, -1.14, 0.79], [-1.14, 7.56, 1.91], [0.79, 1.91, 7.66]], "electronic_permittivity_tensor": [[3.02, -0.1, 0.1], [-0.1, 2.83, 0.14], [0.1, 0.14, 3.06]], "born_charges_e": [{"site": "Fe", "mean": 2.5, "tensor": [[2.38, 0.05, -0.08], [-0.3, 2.23, -0.22], [-0.38, 0.15, 2.89]]}, {"site": "P1", "mean": 3.77, "tensor": [[4.54, 0.3, -0.62], [0.35, 2.34, 0.14], [0.4, 0.33, 4.43]]}, {"site": "P2", "mean": 3.67, "tensor": [[3.07, -0.58, 0.64], [0.52, 3.92, 0.46], [0.16, -0.04, 4.02]]}, {"site": "Te", "mean": 4.63, "tensor": [[5.06, -0.34, 0.77], [-0.48, 4.2, 0.83], [0.86, 0.75, 4.63]]}, {"site": "O1", "mean": -1.86, "tensor": [[-1.2, -0.04, 0.03], [0.03, -0.93, -0.33], [0.01, -0.32, -3.46]]}, {"site": "O2", "mean": -2.0, "tensor": [[-3.39, -0.3, -1.36], [-0.36, -0.72, -0.15], [-1.45, -0.05, -1.9]]}, {"site": "O3", "mean": -1.78, "tensor": [[-1.83, 0.41, -0.68], [0.23, -2.15, 0.36], [-0.51, 0.31, -1.38]]}, {"site": "O4", "mean": -1.93, "tensor": [[-1.06, 0.33, -0.14], [-0.2, -3.5, -0.87], [-0.21, -1.1, -1.25]]}, {"site": "O5", "mean": -1.9, "tensor": [[-1.85, -0.06, -0.76], [-0.12, -0.86, -0.18], [-0.73, -0.04, -3.0]]}, {"site": "O6", "mean": -1.81, "tensor": [[-1.74, 0.02, 0.73], [0.55, -2.12, -0.06], [0.59, 0.09, -1.59]]}, {"site": "O7", "mean": -1.61, "tensor": [[-1.86, 0.34, 0.87], [0.15, -1.33, -0.15], [0.82, -0.23, -1.64]]}, {"site": "O8", "mean": -1.66, "tensor": [[-2.14, -0.14, 0.61], [-0.37, -1.1, 0.19], [0.43, 0.15, -1.76]]}], "infrared_active_frequencies_cm-1": [77, 99, 120, 129, 143, 182, 184, 201, 217, 233, 252, 268, 325, 341, 354, 379, 396, 457, 475, 536, 554, 564, 580, 637, 670, 851, 910, 958, 981, 1024, 1074, 1133, 1231], "permittivity_that_each_adds": [0.24, 0.06, 0.78, 0.19, 0.08, 0.32, 0.6, 0.58, 0.45, 0.12, 0.26, 0.42, 0.18, 0.0, 0.05, 0.03, 0.19, 0.05, 0.08, 0.07, 0.02, 0.02, 0.04, 0.08, 0.08, 0.13, 0.11, 0.12, 0.04, 0.08, 0.09, 0.07, 0.04], "other_optical_frequencies_cm-1": [44, 47, 72, 89, 98, 116, 127, 141, 147, 172, 198, 211, 234, 253, 276, 307, 340, 346, 390, 396, 460, 474, 547, 558, 574, 582, 636, 687, 860, 879, 947, 984, 1015, 1078, 1133, 1177], "highest_polar_longitudinal_frequency_cm-1": 1275}, "structure": {"cell": {"a": 4.919, "b": 7.071, "c": 9.824, "alpha": 88.55, "beta": 82.3, "gamma": 88.82}, "sites": [["Fe", "2i", 0.0709, 0.1864, 0.2717], ["P", "2i", 0.1077, 0.7498, 0.3957], ["P", "2i", 0.3628, 0.7204, 0.9121], ["Te", "2i", 0.4121, 0.2822, 0.8037], ["O", "2i", 0.1101, 0.7498, 0.5479], ["O", "2i", 0.1812, 0.2902, 0.6373], ["O", "2i", 0.2153, 0.8826, 0.8491], ["O", "2i", 0.262, 0.5364, 0.8451], ["O", "2i", 0.2767, 0.6975, 0.0699], ["O", "2i", 0.2417, 0.9245, 0.3178], ["O", "2i", 0.3175, 0.5904, 0.3292], ["O", "2i", 0.3275, 0.2671, 0.1104]], "relaxed_in": "r²SCAN+U (U = 2.5 eV on Fe)", "starting_structure": "a calculated one from the Materials Project"}, "ground_state": {"method": "r²SCAN+U", "program": "dft", "energy_above_hull_meV_per_atom": 46, "magnetic_order": "antiferromagnetic"}, "notes_on_the_results": {"notes": ["Of the 5.64 that the ions add to the mean permittivity, 0.78 comes from the vibration at 120 cm⁻¹ (kinetic energy 69% O, 19% Fe and 11% Te), 0.60 from that at 184 cm⁻¹ (69% O and 22% Te) and 0.58 from that at 201 cm⁻¹ (49% O, 24% Fe, 15% P and 11% Te). The lowest vibration that adds 0.1 or more is at 77 cm⁻¹ (42% O, 20% Te, 19% P and 18% Fe), and adds 0.24. The polar vibrations' mean frequency, weighted by what each adds and taken over inverse squares, is 174 cm⁻¹.", "The lowest optical vibration's kinetic energy is 53% Te, 33% O and 13% P, and the highest one's 62% O and 38% P.", "The structure's symmetry forbids piezoelectricity.", "For comparison, the crystal was relaxed again and calculated wholly in PBEsol, with a U of 3.5 eV on Fe. Its volume there is 1.6% smaller. Its gap on the k-mesh is then 2.61 eV. That gives a mean electronic permittivity of 3.41 and a static one of 9.54, with the lowest vibration at 47 cm⁻¹. That relaxation, and any run in PBEsol with phonons or Berry phases, count in this record's times, but not in its values.", "The remaining notes are on the crystal's structure and ground state.", "The crystal's relaxation moved far from the starting structure."]}, "run_times": {"this_property": ["r²SCAN+U finite-difference Γ-point phonons with their ground state (48 atoms, 36 k-points, spin-polarised): 2.0 h on 16 vCPUs (AMD EPYC).", "r²SCAN+U single point with Berry-phase polarisation, 73 runs (48 atoms, 48 k-points, spin-polarised): 53 s to 4.9 min each on 16 vCPUs, summing to 2.6 h.", "HSE06 single point (48 atoms, 8 k-points, spin-polarised): 17 min on 16 vCPUs (AMD EPYC).", "HSE06 DFPT permittivity and Born charges with their ground state (48 atoms, 8 k-points, further k-points of its own for the field's response, spin-polarised): 25 min on 32 vCPUs (AMD EPYC).", "PBEsol+U single point, 3 runs (48 atoms, spin-polarised): from 11 s (18 k-points) to 76 s (75 k-points) on 16 vCPUs, summing to 1.8 min.", "PBEsol+U search for the lowest filling of the orbitals (48 atoms, 8 k-points, spin-polarised, light settings): 1.8 min on 16 vCPUs (Intel Xeon).", "PBEsol+U relaxation (48 atoms, 18 k-points, spin-polarised, 10 steps): 64 s on 16 vCPUs (Intel Xeon).", "PBEsol+U single point with band energies, 2 runs (48 atoms, 75 k-points, spin-polarised): 47 s (bands at 29 k-points) and 96 s (bands at 97 k-points) on 16 vCPUs (AMD EPYC).", "PBEsol+U DFPT Γ-point phonons, permittivity and Born charges with their ground state (48 atoms, 36 k-points, further k-points of its own for the field's response, spin-polarised): 51 min on 16 vCPUs (AMD EPYC).", "Together these used 106 vCPU-hours."]}}